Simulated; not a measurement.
{"series": "Core levels of the products of the adsorption of the hydrogen halides on hydroxylated α-Al₂O₃(1-102), with 4.1 terminal OH and 4.1 bridging OH per nm²", "what_changes": "the halogen", "about": "These values are gathered from the members' own records, and the series may have further members that aren't given here. A pair of members is compared in the methods that have both. The methods disagree on it if two put it in opposite orders, each by more than any stated margin, and it's otherwise too close to tell if one is within that margin. Signs are counted likewise. A percentage is null where the mean size is within the margin. Agreement between methods doesn't show that they're right.", "quantities": [{"quantity": "shift of the named atom's line from the free molecule's, in eV", "methods_and_checks": ["Plane-wave PAW DFT in VASP 6.6.1, as the difference of total energies with and without a core hole, corrected on a surface for the hole's periodic images. Each functional takes the same structure, which r²SCAN+rVV10 in our DFT code relaxed, mostly from a learned potential's proposal. Each element's binding energies are tied to one measured line, so the functionals' agreement on their size shows little, and it's their changes between members that test them. The runs have a frozen core, and on our test molecules r²SCAN's 2p shifts of Al, Si, P and S were on average 6 to 7% larger than all-electron PySCF's, by up to 0.6 eV, and some metals' were off by as large a share or more. A small shift whose initial- and final-state parts nearly cancel can be off by a larger one. A member with unlike atoms of an element gives the sort that its note names. Unless the quantity names an element, that atom can be of another element from one member to the next, as the one that binds comes first. Outside metals each face has its own zero, its vacuum level, so a change of binding energy between faces includes that of their potentials, and spectra wouldn't show it as it stands. Members can differ in their site and coverage, and their own records have the known errors."], "members": [{"member": "HF", "note": "1s of F, bonded to Al of the surface; counted from free HF's F bonded to H; its sort is unchecked against measurements", "r²SCAN": -4.44, "HSE06": -4.54, "PBEsol": -4.44}, {"member": "HCl", "note": "2p3/2 of Cl, bonded to Al of the surface; counted from free HCl's Cl bonded to H; its sort is unchecked against measurements", "r²SCAN": -3.93, "HSE06": -3.96, "PBEsol": -3.93}, {"member": "HBr", "note": "3d5/2 of Br, bonded to Al of the surface; counted from free HBr's Br bonded to H; its sort is unchecked against measurements", "r²SCAN": -3.64, "HSE06": -3.66, "PBEsol": -3.63}], "agreement": {"margin": 0.1, "all methods": {"on_each_member's_sign": {"agree": 3, "disagree": 0}, "on_each_pair's_order": {"agree": 3, "disagree": 0}}, "HSE06 against r²SCAN": {"on_each_member's_sign": {"agree": 3, "disagree": 0}, "on_each_pair's_order": {"agree": 3, "disagree": 0}, "mean_difference": -0.05, "mean_absolute_difference_as_percent_of_the_mean_size": 1.2, "mean_absolute_difference_in_changes_between_members_as_percent_of_their_mean_size": 10.0}, "PBEsol against r²SCAN": {"on_each_member's_sign": {"agree": 3, "disagree": 0}, "on_each_pair's_order": {"agree": 3, "disagree": 0}, "mean_difference": 0.00333, "mean_absolute_difference_as_percent_of_the_mean_size": 0.1, "mean_absolute_difference_in_changes_between_members_as_percent_of_their_mean_size": 1.3}}}, {"quantity": "shift from the substrate's own line, of a surface atom that the species has changed, in eV", "methods_and_checks": ["Plane-wave PAW DFT in VASP 6.6.1, as the difference of total energies with and without a core hole, corrected on a surface for the hole's periodic images. Each functional takes the same structure, which r²SCAN+rVV10 in our DFT code relaxed, mostly from a learned potential's proposal. Each element's binding energies are tied to one measured line, so the functionals' agreement on their size shows little, and it's their changes between members that test them. The runs have a frozen core, and on our test molecules r²SCAN's 2p shifts of Al, Si, P and S were on average 6 to 7% larger than all-electron PySCF's, by up to 0.6 eV, and some metals' were off by as large a share or more. A small shift whose initial- and final-state parts nearly cancel can be off by a larger one. A member with unlike atoms of an element gives the sort that its note names. Unless the quantity names an element, that atom can be of another element from one member to the next, as the one that binds comes first. Outside metals each face has its own zero, its vacuum level, so a change of binding energy between faces includes that of their potentials, and spectra wouldn't show it as it stands. Members can differ in their site and coverage, and their own records have the known errors."], "members": [{"member": "HF", "note": "2p3/2 of surface Al bonded to 5 O, and to F of the species; its sort is unchecked against measurements", "r²SCAN": 0.38, "HSE06": 0.41, "PBEsol": 0.38}, {"member": "HCl", "note": "2p3/2 of surface Al bonded to 5 O, and to Cl of the species; its sort is unchecked against measurements", "r²SCAN": 0.44, "HSE06": 0.46, "PBEsol": 0.42}, {"member": "HBr", "note": "2p3/2 of surface Al bonded to 5 O, and to Br of the species; its sort is unchecked against measurements", "r²SCAN": 0.36, "HSE06": 0.38, "PBEsol": 0.34}], "agreement": {"margin": 0.1, "all methods": {"on_each_member's_sign": {"agree": 3, "disagree": 0}, "on_each_pair's_order": {"agree": 0, "disagree": 0, "too_close_to_tell": 3}}, "HSE06 against r²SCAN": {"on_each_member's_sign": {"agree": 3, "disagree": 0}, "on_each_pair's_order": {"agree": 0, "disagree": 0, "too_close_to_tell": 3}, "mean_difference": 0.0233, "mean_absolute_difference_as_percent_of_the_mean_size": 5.9, "mean_absolute_difference_in_changes_between_members_as_percent_of_their_mean_size": null}, "PBEsol against r²SCAN": {"on_each_member's_sign": {"agree": 3, "disagree": 0}, "on_each_pair's_order": {"agree": 0, "disagree": 0, "too_close_to_tell": 3}, "mean_difference": -0.0133, "mean_absolute_difference_as_percent_of_the_mean_size": 3.4, "mean_absolute_difference_in_changes_between_members_as_percent_of_their_mean_size": null}}}]}